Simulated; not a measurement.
{"formula": "La3IrSi3", "space_group": "C2/m", "property": "band gap", "method": {"name": "HSE06, without phonons or spin–orbit coupling", "program": "dft", "known_error": "In our tests HSE06 closed several narrow gaps, of up to 0.3 eV, and an optical one of 0.75 eV. A zero can also be false where the real crystal has a lower symmetry."}, "caution": "The crystal's structure or ground state is in some doubt; see the notes after the results.", "structure": {"cell": {"a": 11.477, "b": 4.34, "c": 14.176, "beta": 109.09}, "sites": [["La", "4i", 0.024, 0, 0.3886], ["La", "4i", 0.1106, 0, 0.9211], ["La", "4i", 0.2446, 0, 0.2288], ["Ir", "4i", 0.2617, 0, 0.6174], ["Si", "4i", 0.3143, 0, 0.4604], ["Si", "4i", 0.4082, 0, 0.9261], ["Si", "4i", 0.4523, 0, 0.766]], "relaxed_in": "r²SCAN", "starting_structure": "a calculated one from the Alexandria database"}, "values": {"band_gap_eV": 0.0}, "ground_state": {"method": "r²SCAN", "program": "dft", "energy_above_hull_meV_per_atom": 49, "band_gap_eV": 0.0, "band_gap_with_spin_orbit_eV": 0.0, "magnetic_order": "antiferromagnetic"}, "notes_on_the_results": {"notes": ["The remaining notes are on the crystal's structure and ground state.", "Only some starts reach its moments, and DFT often gives such a metal moments that the real one lacks, so this one's may not be real.", "Relaxing the crystal in its magnetic order failed or led to another order, so its structure is not its own minimum."]}, "run_times": {"this_property": ["HSE06 single point with band energies (28 atoms, 18 k-points, bands at 15 k-points, spin-polarised): 2.1 min on 32 vCPUs (AMD EPYC)."]}}